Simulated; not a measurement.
{"formula": "Ba2YTaO6", "space_group": "Fm-3m", "property": "spin–orbit splittings at the band edges", "method": {"name": "r²SCAN with spin–orbit coupling", "program": "dft", "known_error": "In our tests on 11 semiconductors with no atom heavier than tellurium, r²SCAN's split-off energies were typically 5% under the measured ones (in Carrier and Wei, arXiv:cond-mat/0403409), while its gaps are usually too narrow, and its spin splittings have had only one test against measurement (Sakano et al., arXiv:1205.3005)."}, "notes": ["The bands, and so the gap, were made self-consistent with spin–orbit coupling, with no atom moved.", "The crystal has an inversion, which with time reversal keeps every level twofold, so no band's spins are split.", "The remaining notes are on the crystal's structure and ground state.", "In a wide-gap oxide of Ti, V, Nb, Ta, Mo or W, the gap in r²SCAN is typically 0 to 15% below the measured edge of absorption, by our tests."], "structure": {"cell": {"a": 8.458}, "sites": [["Ba", "8c", 0.25, 0.25, 0.25], ["Y", "4a", 0, 0, 0], ["Ta", "4b", 0.5, 0.5, 0.5], ["O", "24e", 0.2643, 0, 0]], "relaxed_in": "r²SCAN", "starting_structure": "a calculated one from the Materials Project"}, "values": {"r²SCAN_gap_without_the_coupling_eV": 4.0, "r²SCAN_gap_with_the_coupling_eV": 3.93, "valence_top_at": "Γ", "conduction_bottom_at": "Γ", "valence_spin_splitting_meV": 0, "valence_spin_splitting_coefficient_α_eV_Å": 0, "conduction_split_off_energy_eV": 0.23, "conduction_spin_splitting_meV": 0, "conduction_spin_splitting_coefficient_α_eV_Å": 0}, "measured": ["Measured: band gap 4.6 eV (powder, diffuse reflectance)."], "ground_state": {"method": "r²SCAN", "program": "dft", "energy_above_hull_meV_per_atom": 0, "magnetic_order": "none"}, "notes_on_the_results": {"notes": ["Without the coupling, the valence edge at Γ is a threefold level. With it, the second pair of levels there lies under 1 meV lower than the first, and the third 17 meV lower. The closest fit to one threefold level has a split-off energy of 17 meV. That doesn't count as a value, since without the coupling another level lies only 246 meV beyond it, and may be among those pairs.", "Without the coupling, the conduction edge at Γ is a threefold level. With it, the edge there is fourfold, counting spins, and a twofold level lies 235 meV higher, which is the split-off energy."]}, "run_times": {"this_property": ["r²SCAN+SOC single point with band energies (10 atoms, 4×4×4 k-mesh, with a search for the band edges): 15 s on 16 vCPUs (AMD EPYC)."]}}